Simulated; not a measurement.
{"property": "energy of a planar fault", "host": "Pt", "host_structure": "fcc", "fault": "extrinsic stacking fault on (1 1 1)", "series": ["The extrinsic stacking fault on (1 1 1) in fcc crystals", "Planar faults in fcc Pt"], "definition": "The energy is the excess over the perfect crystal, for each unit of the fault's area.", "method": "r²SCAN, with plane waves and PAW, in a periodic cell of 13 atoms with no vacuum, and one fault in its 30 Å. The stacking defines the structure, so none was searched for. The atoms and the cell relaxed along the normal, keeping the threefold symmetry. The plane waves faded out smoothly about a cutoff of 570 eV, with Gaussian smearing of 0.2 eV, and energies are taken to zero width. It was relaxed on 22×22×2 k-points, and its energy is on 40×40×4. The DFT code's search for lower electronic states ran on each final structure, and included magnetic ones. PBEsol, RPBE and LDA repeated it as single points on r²SCAN's structures, at 330, 330 and 330 eV. The structures were scaled by 0.994 for PBEsol, 1.013 for RPBE and 0.988 for LDA, which brings the pure host to that functional's own volume. There is no spin–orbit coupling, and no vibration or temperature. Neighbours are listed out to 3.40 Å, or to 1.22 times the nearest one's distance if that is more.", "known_errors": "Against measured intrinsic faults in eight fcc metals, three of them from compilations, the median error was 7% (11 mJ/m²) in r²SCAN, 9% in PBEsol and 21% in RPBE. Other stackings weren't checked, nor any hcp metal but Co. Cells half as long again moved 14 faults' energies by 1.2 mJ/m² (0.5%) on average, and at most by 9 (2.5%). A metal's expansion is an estimate, corrected by the finer mesh's stress and a guessed stiffness, and can differ by 0.05 Å from its relaxed structure's.", "fault_energy_mJ_per_m2": {"r2SCAN": 338, "PBEsol": 322, "RPBE": 281, "LDA": 335}, "agreement": "The methods agree on the sign. They span 57, or 18% of their mean size.", "at_the_fault_r2SCAN": {"energy_for_each_cell_of_the_plane_meV": 141.8, "area_of_that_cell_ang2": 6.73, "on_the_coarser_mesh_mJ_per_m2": 339, "expansion_along_the_normal_ang": 0.08, "before_relaxing_mJ_per_m2": 355, "layers_by_cubic_or_hexagonal_stacking": "ccccchchccccc", "nearest_inequivalent_atoms": [{"element": "Pt", "height_ang": -4.6, "stacking": "cubic", "neighbours_ang": "9 Pt at 2.786, 3 Pt at 2.807", "bader_charge_e": 0.0}, {"element": "Pt", "height_ang": -2.3, "stacking": "hexagonal", "neighbours_ang": "6 Pt at 2.787, 6 Pt at 2.806", "bader_charge_e": -0.01}, {"element": "Pt", "height_ang": 0.0, "stacking": "cubic", "neighbours_ang": "6 Pt at 2.787, 6 Pt at 2.805", "bader_charge_e": 0.0}]}, "perfect_crystal_r2SCAN": {"space_group": "Fm-3m (225)", "unstrained_cell_to_which_the_indices_refer": {"a_ang": 3.942, "b_ang": 3.942, "c_ang": 3.942, "alpha": 90.0, "beta": 90.0, "gamma": 90.0}, "bulk_modulus_at_fixed_shape_and_sites_GPa": 271, "atoms": [{"element": "Pt", "neighbours_ang": "12 Pt at 2.787", "bader_charge_e": 0.0}]}, "structure_r2SCAN": {"space_group": "P-3m1 (164)", "cell_ang": [[2.787, 0.0, 0.0], [1.394, 2.414, 0.0], [0.0, 0.0, 29.665]], "atoms_ang": ["Pt 0.000 0.000 -0.041", "Pt 2.787 1.609 2.235", "Pt 1.394 0.805 4.511", "Pt 0.000 0.000 6.785", "Pt 2.787 1.609 9.055", "Pt 1.394 0.805 11.356", "Pt 2.787 1.609 13.654", "Pt 0.000 0.000 15.952", "Pt 2.787 1.609 18.252", "Pt 1.394 0.805 20.523", "Pt 0.000 0.000 22.797", "Pt 2.787 1.609 25.073", "Pt 1.394 0.805 27.349"]}, "run_times": ["r²SCAN relaxation of the perfect crystal, in the DFT code (1 atoms): 16 s on 8 vCPUs (AMD EPYC).", "r²SCAN relaxation of a fault, with single points of it and of the perfect crystal, in the DFT code (13 atoms): 1,358 s on 16 vCPUs (AMD EPYC 9755).", "PBEsol search for the perfect crystal's volume, in the DFT code (1 atoms): 5 s on 8 vCPUs (AMD EPYC).", "PBEsol single points on r²SCAN's structures, in the DFT code (13 atoms): 196 s on 16 vCPUs (AMD EPYC 9755).", "RPBE search for the perfect crystal's volume, in the DFT code (1 atoms): 5 s on 8 vCPUs (AMD EPYC).", "RPBE single points on r²SCAN's structures, in the DFT code (13 atoms): 213 s on 16 vCPUs (AMD EPYC 9755).", "LDA search for the perfect crystal's volume, in the DFT code (1 atoms): 4 s on 8 vCPUs (AMD EPYC).", "LDA single points on r²SCAN's structures, in the DFT code (13 atoms): 241 s on 16 vCPUs (AMD EPYC 9755)."]}